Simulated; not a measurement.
{"series": "Responses to fields and strains: HfO2 with 2n La on cation sites and n anion vacancies, in a cell of 32 formula units, with the dopants in quasi-random arrangement 3, stress-free", "what_changes": "the number n", "about": "These values are gathered from the members' own records, and the series may have further members that aren't given here. A pair of members is compared in the methods that have both. The methods disagree on it if two put it in opposite orders, each by more than any stated margin, and it's otherwise too close to tell if one is within that margin. Signs are counted likewise. A percentage is null where the mean size is within the margin. Agreement between methods doesn't show that they're right.", "quantities": [{"quantity": "the polar phase's mean static permittivity", "methods_and_checks": ["DFT, for one domain at 0 K, from structures that the learned potential PET-MAD proposed. Each functional has its own relaxations. Against measurements, the static permittivity of stress-free cells in r²SCAN+rVV10 had errors of −31 to +145% (8 values) in HfO2 and its alloys and −11 to +27% (6 values) in ZrO2 and its alloys."], "members": [{"member": "n = 0 (Hf32O64)", "r²SCAN+rVV10": 20.9, "r²SCAN": 21.6, "PBEsol": 22.3, "LDA": 21.1, "HSE06": 20.8}, {"member": "n = 1 (Hf30La2O63)", "r²SCAN+rVV10": 24.4, "r²SCAN": 25.8, "PBEsol": 26.5, "LDA": 25.7, "HSE06": 26.1}, {"member": "n = 2 (Hf28La4O62)", "note": "In LDA the polar cell lies 26% of the way from the pure phase to the tetragonal phase, so its piezoelectric constants can be far from an undistorted one's.", "r²SCAN+rVV10": 24.2, "r²SCAN": 24.9, "PBEsol": 25.2, "LDA": 26.2, "HSE06": 24.5}], "agreement": {"margin": 0.2, "all methods": {"on_each_member's_sign": {"agree": 3, "disagree": 0}, "on_each_pair's_order": {"agree": 2, "disagree": 1}}, "r²SCAN against r²SCAN+rVV10": {"on_each_member's_sign": {"agree": 3, "disagree": 0}, "on_each_pair's_order": {"agree": 2, "disagree": 0, "too_close_to_tell": 1}, "mean_difference": 0.933, "mean_absolute_difference_as_percent_of_the_mean_size": 4.0, "mean_absolute_difference_in_changes_between_members_as_percent_of_their_mean_size": 20.0}, "PBEsol against r²SCAN+rVV10": {"on_each_member's_sign": {"agree": 3, "disagree": 0}, "on_each_pair's_order": {"agree": 2, "disagree": 0, "too_close_to_tell": 1}, "mean_difference": 1.5, "mean_absolute_difference_as_percent_of_the_mean_size": 6.5, "mean_absolute_difference_in_changes_between_members_as_percent_of_their_mean_size": 31.4}, "LDA against r²SCAN+rVV10": {"on_each_member's_sign": {"agree": 3, "disagree": 0}, "on_each_pair's_order": {"agree": 2, "disagree": 0, "too_close_to_tell": 1}, "mean_difference": 1.17, "mean_absolute_difference_as_percent_of_the_mean_size": 5.0, "mean_absolute_difference_in_changes_between_members_as_percent_of_their_mean_size": 51.4}, "HSE06 against r²SCAN+rVV10": {"on_each_member's_sign": {"agree": 3, "disagree": 0}, "on_each_pair's_order": {"agree": 2, "disagree": 0, "too_close_to_tell": 1}, "mean_difference": 0.633, "mean_absolute_difference_as_percent_of_the_mean_size": 3.0, "mean_absolute_difference_in_changes_between_members_as_percent_of_their_mean_size": 51.4}}}, {"quantity": "the polar phase's e33, in C/m²", "methods_and_checks": ["DFT, for one domain at 0 K, from structures that the learned potential PET-MAD proposed. Each functional has its own relaxations. Signs are for an axis along the polarisation, as counted from the fluorite structure. This quantity wasn't checked against measurements in HfO2 or ZrO2."], "members": [{"member": "n = 0 (Hf32O64)", "r²SCAN+rVV10": -1.4, "r²SCAN": -1.27, "PBEsol": -1.34, "LDA": -1.47, "HSE06": -1.3}, {"member": "n = 1 (Hf30La2O63)", "r²SCAN+rVV10": -2.42, "r²SCAN": -2.45, "PBEsol": -2.57, "LDA": -3.04, "HSE06": -2.71}, {"member": "n = 2 (Hf28La4O62)", "note": "In LDA the polar cell lies 26% of the way from the pure phase to the tetragonal phase, so its piezoelectric constants can be far from an undistorted one's.", "r²SCAN": -0.78, "PBEsol": -0.68, "LDA": -0.29, "HSE06": -0.82}]}, {"quantity": "the polar phase's d33 with its plane clamped, in pm/V", "methods_and_checks": ["DFT, for one domain at 0 K, from structures that the learned potential PET-MAD proposed. Each functional has its own relaxations. Signs are for an axis along the polarisation, as counted from the fluorite structure. This quantity wasn't checked against measurements in HfO2 or ZrO2."], "members": [{"member": "n = 0 (Hf32O64)", "r²SCAN+rVV10": -3.42, "r²SCAN": -3.1, "PBEsol": -3.42, "LDA": -3.64, "HSE06": -3.11}, {"member": "n = 1 (Hf30La2O63)", "r²SCAN+rVV10": -7.14, "r²SCAN": -7.27, "PBEsol": -8.13, "LDA": -10.2, "HSE06": -8.29}, {"member": "n = 2 (Hf28La4O62)", "note": "In LDA the polar cell lies 26% of the way from the pure phase to the tetragonal phase, so its piezoelectric constants can be far from an undistorted one's.", "r²SCAN": -2.04, "PBEsol": -1.85, "LDA": -0.42, "HSE06": -2.18}]}, {"quantity": "the tetragonal phase's mean static permittivity", "methods_and_checks": ["DFT, for one domain at 0 K, from structures that the learned potential PET-MAD proposed. Each functional has its own relaxations. Against measurements, the static permittivity of stress-free cells in r²SCAN+rVV10 had errors of −31 to +145% (8 values) in HfO2 and its alloys and −11 to +27% (6 values) in ZrO2 and its alloys."], "members": [{"member": "n = 0 (Hf32O64)", "r²SCAN+rVV10": 79.6, "r²SCAN": 122.1, "PBEsol": 85.4, "LDA": 56.2, "HSE06": 81.3}, {"member": "n = 1 (Hf30La2O63)", "note": "In every method the tetragonal cell has distorted with the cell's own period, and only 34 to 50% of the Hf and Zr that could have eight bonds keep them. That can halve its permittivity. In r²SCAN+rVV10 the tetragonal cell would deform if it were wholly free, so its permittivity is only that of a held cell. The other methods weren't tested for that. The tetragonal phase's ions don't respond linearly to fields of ±1 MV/cm in r²SCAN+rVV10, so its linear values may hold only for much smaller ones.", "PBEsol": 41.9, "LDA": 42.9, "HSE06": 32.4}, {"member": "n = 2 (Hf28La4O62)", "note": "In every method the tetragonal cell has distorted with the cell's own period, and only 33 to 38% of the Hf and Zr that could have eight bonds keep them. That can halve its permittivity.", "r²SCAN+rVV10": 29.0, "r²SCAN": 30.9, "PBEsol": 30.0, "LDA": 27.7, "HSE06": 28.4}]}, {"quantity": "the monoclinic phase's mean static permittivity", "methods_and_checks": ["DFT, for one domain at 0 K, from structures that the learned potential PET-MAD proposed. Each functional has its own relaxations. Against measurements, the static permittivity of stress-free cells in r²SCAN+rVV10 had errors of −31 to +145% (8 values) in HfO2 and its alloys and −11 to +27% (6 values) in ZrO2 and its alloys."], "members": [{"member": "n = 0 (Hf32O64)", "r²SCAN+rVV10": 17.3, "r²SCAN": 17.6, "PBEsol": 18.2, "LDA": 17.5, "HSE06": 17.0}, {"member": "n = 1 (Hf30La2O63)", "r²SCAN+rVV10": 18.1, "r²SCAN": 18.6, "PBEsol": 19.1, "LDA": 18.2, "HSE06": 17.9}, {"member": "n = 2 (Hf28La4O62)", "r²SCAN+rVV10": 19.8, "r²SCAN": 19.9, "PBEsol": 20.1, "LDA": 19.0, "HSE06": 18.9}], "agreement": {"margin": 0.2, "all methods": {"on_each_member's_sign": {"agree": 3, "disagree": 0}, "on_each_pair's_order": {"agree": 3, "disagree": 0}}, "r²SCAN against r²SCAN+rVV10": {"on_each_member's_sign": {"agree": 3, "disagree": 0}, "on_each_pair's_order": {"agree": 3, "disagree": 0}, "mean_difference": 0.3, "mean_absolute_difference_as_percent_of_the_mean_size": 1.6, "mean_absolute_difference_in_changes_between_members_as_percent_of_their_mean_size": 16.0}, "PBEsol against r²SCAN+rVV10": {"on_each_member's_sign": {"agree": 3, "disagree": 0}, "on_each_pair's_order": {"agree": 3, "disagree": 0}, "mean_difference": 0.733, "mean_absolute_difference_as_percent_of_the_mean_size": 4.0, "mean_absolute_difference_in_changes_between_members_as_percent_of_their_mean_size": 28.0}, "LDA against r²SCAN+rVV10": {"on_each_member's_sign": {"agree": 3, "disagree": 0}, "on_each_pair's_order": {"agree": 3, "disagree": 0}, "mean_difference": -0.167, "mean_absolute_difference_as_percent_of_the_mean_size": 2.0, "mean_absolute_difference_in_changes_between_members_as_percent_of_their_mean_size": 40.0}, "HSE06 against r²SCAN+rVV10": {"on_each_member's_sign": {"agree": 3, "disagree": 0}, "on_each_pair's_order": {"agree": 3, "disagree": 0}, "mean_difference": -0.467, "mean_absolute_difference_as_percent_of_the_mean_size": 2.5, "mean_absolute_difference_in_changes_between_members_as_percent_of_their_mean_size": 28.0}}}]}